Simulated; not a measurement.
{"material": "Ni₂In₃ on AlN(000-1)", "family": "contacts to nitride semiconductors", "design": {"semiconductor": "AlN", "face": "(000-1)", "contact": "Ni2In3"}, "name": "Ni₂In₃ on AlN(000-1)", "semiconductor": "AlN", "semiconductor_face": "(000-1)", "contact": "Ni2In3", "contact_structure": "relaxed from COD 1538148", "contact_space_group": "P-3m1", "spin": "none, so any magnetic order is left out", "terminating_element": null, "segregated_element": null, "method": "Periodic cells of alternating semiconductor and contact, each with two interfaces and its own orientation of the contact, which takes the strain. The learned potential PET-MAD chose each cell's endings and arrangement. Our DFT code then relaxed all but the semiconductor's middle in r²SCAN (PAW, 480 eV). A barrier joins r²SCAN's Fermi level to the bulk's HSE06 band edges through the electrostatic potential in that middle, with spin–orbit coupling in the valence edge. It is the named face's, and the interface energy is the mean of that face's and the opposite one's. The interface energy is against the bulk semiconductor and the strained contact, whose strain energy is the learned potential's, at the chemical potentials given, which are in the middle of any range that is left free, and against the pure element for any added atoms. That with no reservoir has each cell at the potentials that favour it least, of those that the two crystals allow. A relaxation has settled once its forces are under 0.12 eV/Å and the next step promises under 0.03 eV, or once they are under 0.35 eV/Å and two steps have gained under 0.03 eV.", "check_against_measurements": {"summary": "This method failed its comparison with measurements on such contacts. Against published electron barriers of 13 contacts on GaN and AlN, it was 1.16 eV off (root mean square), though studies of n-type and p-type layers differ by more than that among themselves. Within one study, the difference between two contacts was 1.00 eV off, which is worse than the 0.42 eV of predicting none. AlGaN₂, BN, most compounds and interface energies are unchecked. That comparison came before the search was made to favour stoichiometric faces, and a rerun of most of its cases was still worse than predicting none. The calculated gaps of GaN and AlN are 3.15 and 5.61 eV, against a measured 3.43 (Liu et al., MRS Proceedings) and 6.02 (Physical Review B 82, 075208, 2010). So these values are this method's, and aren't known to be a real contact's.", "properties": {}}, "notes": ["on this polar face the barrier is rough, as the potential's slope in the semiconductor's middle is followed in a straight line to the face", "every interface is clean and at 0 K; the search lets the outer 3 to 4 Å of each crystal mix, which for a reactive metal can take up most or all of the contact, as that may be only 11 Å thick", "the search is short and can miss the lowest arrangement, and the barriers have no image lowering or band bending", "the k-mesh is shifted to leave out the zone's centre, so states at a band's very edge aren't sampled; a negative barrier means that the Fermi level lies in the band, and its size is rough", "VASP supplied the band edges' small steps from the k-mesh to the true extrema, and the spin–orbit shift", "in choosing the cells, any more or less N than a stoichiometric face has was priced at whichever end of the semiconductor's range of chemical potentials favours it least", "the search could add or remove outer atoms, so the element that meets the contact needn't be the one that usually ends this face"], "electron_barrier_eV": 3.41, "hole_barrier_eV": 2.19, "hse06_band_gap_eV": 5.61, "interface_energy_J_per_m2": 2.15, "interface_energy_with_no_reservoir_J_per_m2": 2.22, "values_are": "means over the cells", "cells_without_a_result": 0, "barrier_standard_error_eV": 0.16, "barrier_standard_error_is": "from the 0.27 eV by which such a contact's cells usually scatter", "chemical_potentials_against_the_elements_eV": {"Al": -1.63, "N": -1.63, "Ni": -0.28, "In": -0.19}, "cells": [{"contact_face": "(10-10)", "contact_strains_percent": [6.2, 1.8], "area_angstrom2": 50.1, "formula": "Al54In20N54Ni13", "electron_barrier_eV": 3.55, "hole_barrier_eV": 2.06, "interface_energy_J_per_m2": 2.09, "rough_electron_barrier_at_the_opposite_face_eV": 2.13, "k_mesh": [6, 4, 1], "largest_force_eV_per_angstrom": 0.021, "relaxation_settled": true, "thickest_mixed_layer_angstrom": 0.0, "contact_atoms": 33, "contact_atoms_over_3.6_angstrom_from_the_semiconductors": 19, "structure_from_the_learned_potential": {"lattice_angstrom": [[4.659, 2.69, 0.0], [-4.659, 8.069, 0.0], [-0.207, 0.7, 34.788]], "species": ["In", "In", "In", "In", "Ni", "Ni", "In", "Ni", "Ni", "Al", "Al", "Al", "Al", "Al", "Al", "N", "N", "N", "N", "N", "N", "Al", "Al", "Al", "Al", "Al", "Al", "N", "N", "N", "N", "N", "N", "Al", "Al", "Al", "Al", "Al", "Al", "N", "N", "N", "N", "N", "N", "Al", "Al", "Al", "Al", "Al", "Al", "N", "N", "N", "N", "N", "N", "Al", "Al", "Al", "Al", "Al", "Al", "N", "N", "N", "N", "N", "N", "Al", "Al", "Al", "Al", "Al", "Al", "N", "N", "N", "N", "N", "N", "Al", "Al", "Al", "Al", "Al", "Al", "N", "N", "N", "N", "N", "N", "Al", "Al", "Al", "Al", "Al", "Al", "N", "N", "N", "N", "N", "N", "Al", "Al", "Al", "Al", "Al", "Al", "N", "N", "N", "N", "N", "N", "Ni", "In", "In", "In", "In", "In", "Ni", "Ni", "In", "In", "In", "In", "Ni", "Ni", "In", "In", "Ni", "Ni", "In", "In", "In", "In", "Ni", "Ni"], "cartesian_positions_angstrom": [[-1.322, 6.429, -14.377], [1.614, 2.74, -13.91], [-4.04, 7.962, -12.974], [-1.344, 3.31, -12.95], [-1.558, 8.837, -12.922], [0.654, 5.02, -12.922], [0.715, 7.605, -12.652], [3.059, 3.566, -11.906], [-1.661, 6.213, -11.912], [-1.553, 8.134, -10.372], [0.058, 5.347, -10.372], [1.521, 2.67, -10.256], [4.651, 2.674, -10.196], [3.089, 5.38, -10.189], [-3.078, 5.395, -10.035], [-1.492, 6.311, -9.704], [-0.005, 3.578, -9.673], [1.543, 0.894, -9.674], [3.08, 3.571, -9.671], [-0.01, 8.967, -9.636], [1.549, 6.268, -9.634], [-1.522, 6.294, -7.753], [0.0, 3.59, -7.745], [1.555, 0.894, -7.745], [3.097, 3.581, -7.718], [-0.016, 8.969, -7.719], [1.548, 6.261, -7.718], [-3.092, 5.387, -7.213], [1.549, 2.686, -7.179], [-0.003, 0.004, -7.181], [3.11, 5.374, -7.181], [-1.557, 8.069, -7.17], [-0.003, 5.376, -7.169], [1.56, 8.073, -5.27], [-1.555, 8.068, -5.255], [3.109, 5.378, -5.258], [-0.002, 5.378, -5.255], [0.001, 0.002, -5.258], [1.551, 2.688, -5.258], [0.003, 8.964, -4.7], [1.552, 0.896, -4.69], [1.554, 6.279, -4.7], [-1.553, 6.276, -4.69], [3.105, 3.585, -4.693], [-0.0, 3.585, -4.69], [0.0, 8.966, -2.781], [1.553, 0.897, -2.781], [1.553, 6.276, -2.781], [-1.553, 6.276, -2.781], [3.106, 3.586, -2.781], [0.0, 3.586, -2.781], [1.553, 8.069, -2.193], [-1.553, 8.069, -2.193], [3.106, 5.38, -2.193], [0.0, 5.38, -2.193], [0.0, 0.0, -2.193], [1.553, 2.69, -2.193], [1.553, 8.069, -0.294], [-1.553, 8.069, -0.294], [3.106, 5.38, -0.294], [0.0, 5.38, -0.294], [0.0, 0.0, -0.294], [1.553, 2.69, -0.294], [0.0, 8.966, 0.294], [1.553, 0.897, 0.294], [1.553, 6.276, 0.294], [-1.553, 6.276, 0.294], [3.106, 3.586, 0.294], [0.0, 3.586, 0.294], [0.0, 8.966, 2.193], [1.553, 0.897, 2.193], [1.553, 6.276, 2.193], [-1.553, 6.276, 2.193], [3.106, 3.586, 2.193], [0.0, 3.586, 2.193], [1.553, 8.069, 2.781], [-1.553, 8.069, 2.781], [3.106, 5.38, 2.781], [0.0, 5.38, 2.781], [0.0, 0.0, 2.781], [1.553, 2.69, 2.781], [1.553, 8.069, 4.683], [-1.55, 8.07, 4.68], [3.107, 5.379, 4.683], [0.001, 5.38, 4.679], [0.0, -0.0, 4.683], [1.555, 2.69, 4.68], [0.0, 8.965, 5.277], [1.555, 0.896, 5.268], [1.552, 6.274, 5.275], [-1.552, 6.276, 5.271], [3.105, 3.586, 5.276], [0.001, 3.587, 5.272], [0.002, 3.587, 7.169], [-1.552, 6.278, 7.168], [-3.103, 8.968, 7.165], [1.551, 6.275, 7.175], [3.105, 3.586, 7.179], [-0.001, 8.965, 7.18], [-3.1, 5.378, 7.761], [-1.55, 2.695, 7.76], [0.007, 0.004, 7.754], [1.549, 2.687, 7.767], [-0.004, 5.378, 7.774], [-1.557, 8.066, 7.768], [-3.091, 5.393, 9.654], [-1.532, 2.692, 9.652], [0.023, 0.013, 9.65], [-0.023, 5.365, 9.676], [-1.568, 8.065, 9.677], [1.545, 2.676, 9.675], [1.551, 6.273, 10.201], [3.111, 3.584, 10.186], [0.001, 8.971, 10.181], [-1.551, 6.274, 10.284], [0.001, 3.586, 10.276], [-3.105, 8.964, 10.281], [-2.912, 9.075, 12.21], [1.471, 6.222, 12.325], [3.097, 3.528, 12.369], [-0.05, 9.001, 12.358], [-1.729, 6.488, 12.583], [0.101, 3.338, 12.564], [2.978, 1.727, 14.305], [0.18, 5.506, 14.351], [0.681, 0.415, 14.494], [-1.954, 4.158, 14.897], [0.158, 8.244, 15.5], [2.663, 4.028, 15.72], [-1.991, 6.771, 15.633], [0.279, 2.884, 15.797], [2.167, 1.228, 16.89], [-0.058, 5.276, 16.949], [-0.679, 7.657, 18.012], [1.667, 3.584, 18.22], [-3.001, 6.307, 17.99], [-0.62, 2.289, 18.32], [3.884, 2.101, 19.308], [1.493, 6.303, 19.341], [1.508, 0.981, 19.425], [-0.645, 4.756, 19.455]]}, "structure_relaxed_in_r2scan": {"lattice_angstrom": [[4.659, 2.69, 0.0], [-4.659, 8.069, 0.0], [-0.241, 0.786, 34.7]], "species": ["In", "In", "In", "In", "Ni", "Ni", "In", "Ni", "Ni", "Al", "Al", "Al", "Al", "Al", "Al", "N", "N", "N", "N", "N", "N", "Al", "Al", "Al", "Al", "Al", "Al", "N", "N", "N", "N", "N", "N", "Al", "Al", "Al", "Al", "Al", "Al", "N", "N", "N", "N", "N", "N", "Al", "Al", "Al", "Al", "Al", "Al", "N", "N", "N", "N", "N", "N", "Al", "Al", "Al", "Al", "Al", "Al", "N", "N", "N", "N", "N", "N", "Al", "Al", "Al", "Al", "Al", "Al", "N", "N", "N", "N", "N", "N", "Al", "Al", "Al", "Al", "Al", "Al", "N", "N", "N", "N", "N", "N", "Al", "Al", "Al", "Al", "Al", "Al", "N", "N", "N", "N", "N", "N", "Al", "Al", "Al", "Al", "Al", "Al", "N", "N", "N", "N", "N", "N", "Ni", "In", "In", "In", "In", "In", "Ni", "Ni", "In", "In", "In", "In", "Ni", "Ni", "In", "In", "Ni", "Ni", "In", "In", "In", "In", "Ni", "Ni"], "cartesian_positions_angstrom": [[-1.295, 6.388, -14.356], [1.607, 2.693, -13.837], [-4.035, 7.924, -12.93], [-1.337, 3.301, -12.923], [-1.549, 8.771, -12.919], [0.645, 5.001, -12.921], [0.734, 7.579, -12.678], [3.06, 3.563, -11.877], [-1.703, 6.188, -11.908], [-1.562, 8.152, -10.406], [0.066, 5.329, -10.404], [1.52, 2.672, -10.299], [4.659, 2.684, -10.21], [3.099, 5.384, -10.208], [-3.093, 5.389, -10.076], [-1.499, 6.308, -9.715], [0.001, 3.575, -9.657], [1.544, 0.905, -9.659], [3.083, 3.574, -9.656], [-0.011, 8.973, -9.632], [1.551, 6.265, -9.634], [-1.526, 6.293, -7.787], [0.003, 3.589, -7.758], [1.556, 0.9, -7.759], [3.096, 3.582, -7.742], [-0.016, 8.97, -7.739], [1.547, 6.262, -7.74], [-3.094, 5.388, -7.202], [1.55, 2.689, -7.163], [-0.004, 0.006, -7.172], [3.108, 5.376, -7.172], [-1.558, 8.067, -7.165], [-0.006, 5.379, -7.165], [1.559, 8.074, -5.279], [-1.555, 8.067, -5.264], [3.107, 5.379, -5.265], [-0.004, 5.38, -5.264], [-0.0, 0.003, -5.265], [1.551, 2.69, -5.262], [0.002, 8.965, -4.693], [1.553, 0.896, -4.683], [1.553, 6.28, -4.693], [-1.554, 6.276, -4.683], [3.105, 3.587, -4.684], [-0.001, 3.587, -4.683], [0.0, 8.966, -2.781], [1.553, 0.897, -2.781], [1.553, 6.276, -2.781], [-1.553, 6.276, -2.781], [3.106, 3.586, -2.781], [0.0, 3.586, -2.781], [1.553, 8.069, -2.193], [-1.553, 8.069, -2.193], [3.106, 5.38, -2.193], [0.0, 5.38, -2.193], [0.0, 0.0, -2.193], [1.553, 2.69, -2.193], [1.553, 8.069, -0.294], [-1.553, 8.069, -0.294], [3.106, 5.38, -0.294], [0.0, 5.38, -0.294], [0.0, 0.0, -0.294], [1.553, 2.69, -0.294], [0.0, 8.966, 0.294], [1.553, 0.897, 0.294], [1.553, 6.276, 0.294], [-1.553, 6.276, 0.294], [3.106, 3.586, 0.294], [0.0, 3.586, 0.294], [0.0, 8.966, 2.193], [1.553, 0.897, 2.193], [1.553, 6.276, 2.193], [-1.553, 6.276, 2.193], [3.106, 3.586, 2.193], [0.0, 3.586, 2.193], [1.553, 8.069, 2.781], [-1.553, 8.069, 2.781], [3.106, 5.38, 2.781], [0.0, 5.38, 2.781], [0.0, 0.0, 2.781], [1.553, 2.69, 2.781], [1.553, 8.068, 4.687], [-1.551, 8.069, 4.685], [3.106, 5.378, 4.687], [0.001, 5.378, 4.684], [0.0, -0.002, 4.688], [1.554, 2.689, 4.685], [0.001, 8.963, 5.271], [1.555, 0.896, 5.262], [1.552, 6.274, 5.269], [-1.551, 6.274, 5.264], [3.106, 3.586, 5.268], [0.001, 3.585, 5.265], [0.003, 3.585, 7.17], [-1.55, 6.274, 7.167], [-3.102, 8.964, 7.166], [1.553, 6.272, 7.176], [3.106, 3.582, 7.177], [-0.001, 8.963, 7.182], [-3.098, 5.377, 7.748], [-1.548, 2.69, 7.748], [0.006, 0.003, 7.742], [1.55, 2.685, 7.753], [-0.002, 5.376, 7.762], [-1.557, 8.061, 7.753], [-3.09, 5.393, 9.65], [-1.531, 2.688, 9.65], [0.019, 0.009, 9.648], [-0.018, 5.365, 9.676], [-1.568, 8.062, 9.67], [1.546, 2.673, 9.67], [1.556, 6.272, 10.18], [3.109, 3.579, 10.176], [-0.002, 8.966, 10.157], [-1.547, 6.276, 10.268], [0.006, 3.582, 10.255], [-3.105, 8.961, 10.251], [-2.969, 9.032, 12.202], [1.513, 6.266, 12.313], [3.098, 3.556, 12.365], [-0.036, 9.005, 12.337], [-1.73, 6.463, 12.585], [0.086, 3.359, 12.55], [2.977, 1.728, 14.258], [0.186, 5.51, 14.307], [0.66, 0.422, 14.512], [-1.959, 4.161, 14.883], [0.161, 8.253, 15.474], [2.657, 4.024, 15.705], [-1.999, 6.797, 15.564], [0.263, 2.882, 15.823], [2.172, 1.247, 16.869], [-0.058, 5.304, 16.9], [-0.695, 7.675, 17.943], [1.662, 3.602, 18.17], [-3.011, 6.334, 17.944], [-0.644, 2.304, 18.305], [3.876, 2.124, 19.29], [1.472, 6.322, 19.314], [1.47, 1.03, 19.387], [-0.687, 4.778, 19.369]]}}, {"contact_face": "(10-10)", "contact_strains_percent": [1.8, -5.6], "area_angstrom2": 66.8, "formula": "Al72In37N72Ni21", "electron_barrier_eV": 3.4, "hole_barrier_eV": 2.2, "interface_energy_J_per_m2": 2.2, "rough_electron_barrier_at_the_opposite_face_eV": 2.27, "k_mesh": [6, 2, 1], "largest_force_eV_per_angstrom": 0.02, "relaxation_settled": true, "thickest_mixed_layer_angstrom": 0.0, "contact_atoms": 58, "contact_atoms_over_3.6_angstrom_from_the_semiconductors": 42, "structure_from_the_learned_potential": {"lattice_angstrom": [[4.659, -2.69, 0.0], [6.212, 10.759, 0.0], [1.133, 5.369, 38.674]], "species": ["In", "In", "Ni", "In", "Ni", "Ni", "In", "In", "In", "In", "In", "In", "Ni", "Ni", "Al", "Al", "Al", "Al", "Al", "Al", "Al", "Al", "N", "N", "N", "N", "N", "N", "N", "N", "Al", "Al", "Al", "Al", "Al", "Al", "Al", "Al", "N", "N", "N", "N", "N", "N", "N", "N", "Al", "Al", "Al", "Al", "Al", "Al", "Al", "Al", "N", "N", "N", "N", "N", "N", "N", "N", "Al", "Al", "Al", "Al", "Al", "Al", "Al", "Al", "N", "N", "N", "N", "N", "N", "N", "N", "Al", "Al", "Al", "Al", "Al", "Al", "Al", "Al", "N", "N", "N", "N", "N", "N", "N", "N", "Al", "Al", "Al", "Al", "Al", "Al", "Al", "Al", "N", "N", "N", "N", "N", "N", "N", "N", "Al", "Al", "Al", "Al", "Al", "Al", "Al", "Al", "N", "N", "N", "N", "N", "N", "N", "N", "Al", "Al", "Al", "Al", "Al", "Al", "Al", "Al", "N", "N", "N", "N", "N", "N", "N", "N", "Al", "Al", "Al", "Al", "Al", "Al", "Al", "Al", "N", "N", "N", "N", "N", "N", "N", "N", "Ni", "In", "In", "In", "In", "In", "In", "In", "Ni", "Ni", "Ni", "In", "In", "In", "Ni", "Ni", "Ni", "In", "In", "In", "In", "In", "In", "In", "In", "In", "Ni", "Ni", "Ni", "Ni", "Ni", "Ni", "In", "In", "In", "In", "In", "In", "In", "In", "In", "Ni", "Ni", "Ni"], "cartesian_positions_angstrom": [[9.352, 5.942, -15.223], [7.236, 2.396, -15.094], [7.046, 7.279, -15.121], [5.201, -1.26, -15.035], [2.966, 0.052, -15.041], [4.964, 3.673, -15.039], [6.856, 5.201, -13.589], [4.716, 1.426, -13.513], [8.786, 8.424, -13.519], [3.947, 4.391, -12.724], [5.961, 7.944, -12.763], [1.906, 0.532, -12.687], [6.271, 3.091, -12.395], [4.329, -0.869, -12.404], [6.202, 5.334, -10.327], [6.147, -0.054, -10.285], [4.669, -2.59, -10.282], [7.71, 2.671, -10.238], [4.702, 2.69, -10.25], [4.703, 8.07, -10.243], [7.744, 8.103, -10.216], [3.161, -0.025, -10.186], [7.758, 6.271, -9.777], [4.657, 6.255, -9.727], [3.084, 3.535, -9.713], [6.216, 9.041, -9.673], [4.679, 0.918, -9.629], [9.298, 8.945, -9.622], [1.588, 0.88, -9.602], [6.212, 3.605, -9.606], [7.756, 6.274, -7.779], [3.1, 3.567, -7.76], [4.66, 6.268, -7.773], [6.211, 8.991, -7.742], [4.669, 0.901, -7.711], [1.561, 0.895, -7.704], [9.318, 8.96, -7.706], [6.211, 3.591, -7.702], [9.311, 5.38, -7.224], [7.752, 8.058, -7.197], [3.114, 5.369, -7.197], [6.214, 5.393, -7.191], [4.655, 2.695, -7.167], [1.558, 2.691, -7.16], [3.116, -0.005, -7.159], [4.66, -2.687, -7.152], [0.0, -0.001, -5.247], [6.216, 0.002, -5.251], [7.77, 2.686, -5.27], [4.656, 8.068, -5.28], [3.109, -0.001, -5.249], [4.656, 2.692, -5.254], [6.214, 5.386, -5.267], [7.76, 8.063, -5.267], [3.099, -1.798, -4.69], [4.66, 0.898, -4.686], [6.216, 3.589, -4.7], [7.768, 6.273, -4.696], [1.554, 0.896, -4.685], [3.107, 3.589, -4.685], [4.659, 6.279, -4.699], [6.208, 8.959, -4.697], [3.106, -1.793, -2.781], [4.659, 0.897, -2.781], [6.212, 3.586, -2.781], [7.765, 6.276, -2.781], [1.553, 0.897, -2.781], [3.106, 3.586, -2.781], [4.659, 6.276, -2.781], [6.212, 8.966, -2.781], [0.0, 0.0, -2.193], [6.212, 0.0, -2.193], [7.765, 2.69, -2.193], [4.659, 8.069, -2.193], [3.106, 0.0, -2.193], [4.659, 2.69, -2.193], [6.212, 5.38, -2.193], [7.765, 8.069, -2.193], [0.0, 0.0, -0.294], [6.212, 0.0, -0.294], [7.765, 2.69, -0.294], [4.659, 8.069, -0.294], [3.106, 0.0, -0.294], [4.659, 2.69, -0.294], [6.212, 5.38, -0.294], [7.765, 8.069, -0.294], [3.106, -1.793, 0.294], [4.659, 0.897, 0.294], [6.212, 3.586, 0.294], [7.765, 6.276, 0.294], [1.553, 0.897, 0.294], [3.106, 3.586, 0.294], [4.659, 6.276, 0.294], [6.212, 8.966, 0.294], [3.106, -1.793, 2.193], [4.659, 0.897, 2.193], [6.212, 3.586, 2.193], [7.765, 6.276, 2.193], [1.553, 0.897, 2.193], [3.106, 3.586, 2.193], [4.659, 6.276, 2.193], [6.212, 8.966, 2.193], [0.0, 0.0, 2.781], [6.212, 0.0, 2.781], [7.765, 2.69, 2.781], [4.659, 8.069, 2.781], [3.106, 0.0, 2.781], [4.659, 2.69, 2.781], [6.212, 5.38, 2.781], [7.765, 8.069, 2.781], [0.0, -0.001, 4.68], [6.211, -0.001, 4.678], [7.766, 2.692, 4.678], [4.661, 8.071, 4.679], [3.106, -0.002, 4.683], [4.661, 2.69, 4.68], [6.214, 5.382, 4.683], [7.766, 8.069, 4.683], [3.108, -1.797, 5.28], [4.659, 0.895, 5.27], [6.214, 3.588, 5.27], [7.769, 6.277, 5.28], [1.55, 0.894, 5.273], [3.105, 3.587, 5.262], [4.66, 6.28, 5.273], [6.212, 8.966, 5.28], [3.105, 3.589, 7.155], [4.661, 0.896, 7.168], [6.214, 3.586, 7.169], [1.548, 0.896, 7.171], [6.21, 8.968, 7.178], [4.659, 6.282, 7.171], [9.322, 8.962, 7.179], [7.771, 6.277, 7.18], [6.213, 5.384, 7.753], [3.103, -0.001, 7.752], [4.654, 2.692, 7.741], [1.558, 2.688, 7.756], [7.762, 8.072, 7.773], [3.111, 5.378, 7.757], [6.214, 10.754, 7.79], [4.665, 8.071, 7.792], [6.198, 5.376, 9.638], [3.103, 0.015, 9.638], [4.643, 2.699, 9.635], [7.745, 8.082, 9.662], [1.57, 2.696, 9.658], [3.113, 5.363, 9.659], [0.02, -0.015, 9.701], [4.684, 8.061, 9.703], [6.21, 3.581, 10.177], [4.661, 0.902, 10.18], [3.107, -1.785, 10.213], [7.758, 6.272, 10.215], [1.563, 0.901, 10.258], [4.661, 6.267, 10.262], [3.109, 3.585, 10.262], [6.219, 8.964, 10.327], [3.294, 3.482, 12.194], [7.697, 6.336, 12.353], [9.24, 8.985, 12.353], [6.149, 3.551, 12.367], [4.654, 0.976, 12.375], [1.744, 1.251, 12.477], [4.458, 5.941, 12.49], [6.22, 8.975, 12.728], [4.473, 2.82, 14.325], [2.117, -0.604, 14.458], [6.254, 6.592, 14.462], [6.88, 1.428, 14.48], [4.559, -1.995, 14.803], [8.681, 5.16, 14.805], [1.93, 1.873, 15.875], [4.022, 5.501, 15.869], [6.033, 9.089, 15.875], [4.264, 0.667, 15.832], [6.233, 4.077, 15.829], [8.288, 7.795, 15.861], [3.649, 3.302, 17.126], [5.789, 6.835, 17.168], [1.643, -0.327, 17.167], [5.607, -0.234, 18.362], [7.688, 3.374, 18.364], [9.743, 6.943, 18.368], [3.291, 1.135, 18.492], [5.345, 4.692, 18.507], [7.415, 8.29, 18.528], [2.989, 3.702, 19.664], [5.049, 7.264, 19.679], [0.894, 0.087, 19.676], [5.302, 2.337, 19.802], [7.382, 5.921, 19.84], [3.227, -1.236, 19.813], [4.696, 5.09, 21.035], [6.726, 8.672, 21.043], [2.571, 1.538, 20.997], [6.73, 1.575, 22.29], [8.763, 5.109, 22.355], [4.606, -2.082, 22.295], [4.315, 2.916, 22.41], [6.391, 6.48, 22.434], [2.239, -0.658, 22.389]]}, "structure_relaxed_in_r2scan": {"lattice_angstrom": [[4.659, -2.69, 0.0], [6.212, 10.759, 0.0], [1.111, 5.339, 38.61]], "species": ["In", "In", "Ni", "In", "Ni", "Ni", "In", "In", "In", "In", "In", "In", "Ni", "Ni", "Al", "Al", "Al", "Al", "Al", "Al", "Al", "Al", "N", "N", "N", "N", "N", "N", "N", "N", "Al", "Al", "Al", "Al", "Al", "Al", "Al", "Al", "N", "N", "N", "N", "N", "N", "N", "N", "Al", "Al", "Al", "Al", "Al", "Al", "Al", "Al", "N", "N", "N", "N", "N", "N", "N", "N", "Al", "Al", "Al", "Al", "Al", "Al", "Al", "Al", "N", "N", "N", "N", "N", "N", "N", "N", "Al", "Al", "Al", "Al", "Al", "Al", "Al", "Al", "N", "N", "N", "N", "N", "N", "N", "N", "Al", "Al", "Al", "Al", "Al", "Al", "Al", "Al", "N", "N", "N", "N", "N", "N", "N", "N", "Al", "Al", "Al", "Al", "Al", "Al", "Al", "Al", "N", "N", "N", "N", "N", "N", "N", "N", "Al", "Al", "Al", "Al", "Al", "Al", "Al", "Al", "N", "N", "N", "N", "N", "N", "N", "N", "Al", "Al", "Al", "Al", "Al", "Al", "Al", "Al", "N", "N", "N", "N", "N", "N", "N", "N", "Ni", "In", "In", "In", "In", "In", "In", "In", "Ni", "Ni", "Ni", "In", "In", "In", "Ni", "Ni", "Ni", "In", "In", "In", "In", "In", "In", "In", "In", "In", "Ni", "Ni", "Ni", "Ni", "Ni", "Ni", "In", "In", "In", "In", "In", "In", "In", "In", "In", "Ni", "Ni", "Ni"], "cartesian_positions_angstrom": [[9.39, 5.97, -15.188], [7.278, 2.426, -15.105], [7.069, 7.312, -15.12], [5.232, -1.256, -15.04], [3.006, 0.078, -15.048], [4.987, 3.69, -15.063], [6.868, 5.21, -13.645], [4.817, 1.43, -13.535], [8.817, 8.449, -13.498], [3.987, 4.408, -12.715], [5.983, 7.93, -12.73], [1.982, 0.616, -12.68], [6.293, 3.133, -12.395], [4.386, -0.848, -12.395], [6.198, 5.321, -10.34], [6.142, -0.054, -10.304], [4.654, -2.583, -10.3], [7.699, 2.676, -10.265], [4.713, 2.702, -10.277], [4.707, 8.063, -10.285], [7.731, 8.099, -10.261], [3.166, -0.023, -10.215], [7.761, 6.266, -9.776], [4.651, 6.255, -9.721], [3.079, 3.538, -9.717], [6.207, 9.043, -9.673], [4.678, 0.927, -9.627], [9.283, 8.945, -9.625], [1.581, 0.876, -9.609], [6.214, 3.607, -9.576], [7.756, 6.271, -7.808], [3.098, 3.565, -7.784], [4.657, 6.264, -7.791], [6.208, 8.992, -7.764], [4.667, 0.903, -7.732], [1.559, 0.892, -7.724], [9.311, 8.959, -7.729], [6.211, 3.588, -7.707], [9.309, 5.379, -7.215], [7.747, 8.057, -7.19], [3.115, 5.364, -7.184], [6.214, 5.395, -7.181], [4.65, 2.694, -7.156], [1.555, 2.688, -7.157], [3.114, -0.006, -7.154], [4.656, -2.685, -7.149], [-0.002, -0.002, -5.255], [6.214, 0.001, -5.259], [7.771, 2.684, -5.274], [4.653, 8.068, -5.289], [3.108, -0.002, -5.256], [4.653, 2.692, -5.258], [6.213, 5.388, -5.273], [7.757, 8.062, -5.276], [3.098, -1.798, -4.684], [4.659, 0.897, -4.679], [6.216, 3.589, -4.694], [7.767, 6.274, -4.688], [1.552, 0.896, -4.68], [3.105, 3.588, -4.676], [4.659, 6.279, -4.691], [6.206, 8.959, -4.691], [3.106, -1.793, -2.781], [4.659, 0.897, -2.781], [6.212, 3.586, -2.781], [7.765, 6.276, -2.781], [1.553, 0.897, -2.781], [3.106, 3.586, -2.781], [4.659, 6.276, -2.781], [6.212, 8.966, -2.781], [0.0, 0.0, -2.193], [6.212, 0.0, -2.193], [7.765, 2.69, -2.193], [4.659, 8.069, -2.193], [3.106, 0.0, -2.193], [4.659, 2.69, -2.193], [6.212, 5.38, -2.193], [7.765, 8.069, -2.193], [0.0, 0.0, -0.294], [6.212, 0.0, -0.294], [7.765, 2.69, -0.294], [4.659, 8.069, -0.294], [3.106, 0.0, -0.294], [4.659, 2.69, -0.294], [6.212, 5.38, -0.294], [7.765, 8.069, -0.294], [3.106, -1.793, 0.294], [4.659, 0.897, 0.294], [6.212, 3.586, 0.294], [7.765, 6.276, 0.294], [1.553, 0.897, 0.294], [3.106, 3.586, 0.294], [4.659, 6.276, 0.294], [6.212, 8.966, 0.294], [3.106, -1.793, 2.193], [4.659, 0.897, 2.193], [6.212, 3.586, 2.193], [7.765, 6.276, 2.193], [1.553, 0.897, 2.193], [3.106, 3.586, 2.193], [4.659, 6.276, 2.193], [6.212, 8.966, 2.193], [0.0, 0.0, 2.781], [6.212, 0.0, 2.781], [7.765, 2.69, 2.781], [4.659, 8.069, 2.781], [3.106, 0.0, 2.781], [4.659, 2.69, 2.781], [6.212, 5.38, 2.781], [7.765, 8.069, 2.781], [-0.002, -0.0, 4.684], [6.209, 0.0, 4.684], [7.763, 2.693, 4.684], [4.658, 8.071, 4.684], [3.104, -0.0, 4.688], [4.657, 2.691, 4.685], [6.211, 5.382, 4.688], [7.765, 8.07, 4.687], [3.106, -1.796, 5.273], [4.656, 0.897, 5.264], [6.211, 3.589, 5.264], [7.767, 6.278, 5.274], [1.548, 0.896, 5.268], [3.103, 3.589, 5.26], [4.657, 6.281, 5.268], [6.211, 8.967, 5.272], [3.1, 3.591, 7.162], [4.656, 0.899, 7.17], [6.209, 3.588, 7.17], [1.546, 0.898, 7.174], [6.209, 8.968, 7.176], [4.654, 6.283, 7.174], [9.319, 8.963, 7.181], [7.768, 6.277, 7.181], [6.209, 5.386, 7.741], [3.1, 0.0, 7.741], [4.65, 2.695, 7.735], [1.551, 2.692, 7.746], [7.76, 8.073, 7.762], [3.104, 5.382, 7.747], [6.212, 10.754, 7.777], [4.664, 8.073, 7.778], [6.191, 5.379, 9.637], [3.097, 0.019, 9.638], [4.632, 2.705, 9.64], [7.745, 8.082, 9.664], [1.558, 2.701, 9.66], [3.1, 5.371, 9.662], [0.017, -0.014, 9.698], [4.681, 8.063, 9.7], [6.198, 3.59, 10.172], [4.65, 0.907, 10.173], [3.105, -1.783, 10.193], [7.756, 6.273, 10.193], [1.557, 0.906, 10.235], [4.653, 6.269, 10.237], [3.096, 3.592, 10.234], [6.22, 8.963, 10.316], [3.235, 3.518, 12.191], [7.729, 6.307, 12.335], [9.277, 8.974, 12.337], [6.135, 3.572, 12.374], [4.64, 0.972, 12.379], [1.734, 1.26, 12.467], [4.44, 5.948, 12.476], [6.229, 8.967, 12.75], [4.465, 2.814, 14.306], [2.152, -0.593, 14.408], [6.262, 6.551, 14.411], [6.867, 1.439, 14.496], [4.573, -2.006, 14.792], [8.696, 5.148, 14.794], [1.964, 1.857, 15.831], [4.051, 5.481, 15.833], [6.039, 9.085, 15.867], [4.29, 0.651, 15.825], [6.254, 4.063, 15.819], [8.29, 7.791, 15.808], [3.664, 3.292, 17.088], [5.803, 6.825, 17.116], [1.659, -0.332, 17.114], [5.629, -0.24, 18.345], [7.705, 3.36, 18.342], [9.755, 6.937, 18.339], [3.298, 1.123, 18.45], [5.364, 4.692, 18.46], [7.424, 8.283, 18.474], [3.014, 3.689, 19.617], [5.069, 7.244, 19.623], [0.93, 0.079, 19.62], [5.316, 2.339, 19.745], [7.395, 5.916, 19.795], [3.242, -1.25, 19.758], [4.708, 5.079, 20.988], [6.731, 8.669, 20.988], [2.613, 1.526, 20.96], [6.731, 1.555, 22.227], [8.766, 5.101, 22.311], [4.628, -2.069, 22.231], [4.319, 2.92, 22.376], [6.395, 6.474, 22.376], [2.258, -0.667, 22.31]]}}, {"contact_face": "(0001)", "contact_strains_percent": [6.2, 6.2], "area_angstrom2": 75.2, "formula": "Al81In34N81Ni21", "electron_barrier_eV": 3.28, "hole_barrier_eV": 2.33, "interface_energy_J_per_m2": 2.17, "rough_electron_barrier_at_the_opposite_face_eV": 2.41, "k_mesh": [4, 4, 1], "largest_force_eV_per_angstrom": 0.034, "relaxation_settled": true, "thickest_mixed_layer_angstrom": 0.0, "contact_atoms": 55, "contact_atoms_over_3.6_angstrom_from_the_semiconductors": 37, "structure_from_the_learned_potential": {"lattice_angstrom": [[9.318, 0.0, 0.0], [4.659, 8.069, 0.0], [-3.913, -3.157, 36.951]], "species": ["In", "In", "In", "In", "In", "In", "In", "In", "In", "Ni", "In", "In", "Ni", "Ni", "Ni", "Ni", "Al", "Al", "Al", "Al", "Al", "Al", "Al", "Al", "Al", "N", "N", "N", "N", "N", "N", "N", "N", "N", "Al", "Al", "Al", "Al", "Al", "Al", "Al", "Al", "Al", "N", "N", "N", "N", "N", "N", "N", "N", "N", "Al", "Al", "Al", "Al", "Al", "Al", "Al", "Al", "Al", "N", "N", "N", "N", "N", "N", "N", "N", "N", "Al", "Al", "Al", "Al", "Al", "Al", "Al", "Al", "Al", "N", "N", "N", "N", "N", "N", "N", "N", "N", "Al", "Al", "Al", "Al", "Al", "Al", "Al", "Al", "Al", "N", "N", "N", "N", "N", "N", "N", "N", "N", "Al", "Al", "Al", "Al", "Al", "Al", "Al", "Al", "Al", "N", "N", "N", "N", "N", "N", "N", "N", "N", "Al", "Al", "Al", "Al", "Al", "Al", "Al", "Al", "Al", "N", "N", "N", "N", "N", "N", "N", "N", "N", "Al", "Al", "Al", "Al", "Al", "Al", "Al", "Al", "Al", "N", "N", "N", "N", "N", "N", "N", "N", "N", "Al", "Al", "Al", "Al", "Al", "Al", "Al", "Al", "Al", "N", "N", "N", "N", "N", "N", "N", "N", "N", "In", "In", "In", "In", "In", "In", "In", "Ni", "Ni", "Ni", "Ni", "In", "In", "In", "In", "Ni", "Ni", "Ni", "Ni", "In", "In", "In", "In", "In", "In", "In", "In", "Ni", "Ni", "Ni", "Ni", "In", "In", "In", "In", "Ni", "Ni", "Ni", "Ni"], "cartesian_positions_angstrom": [[10.913, 3.494, -15.318], [13.325, 7.679, -15.322], [8.491, 7.681, -15.307], [6.236, 3.587, -15.008], [3.384, 5.246, -13.524], [9.086, 5.233, -13.565], [6.246, 0.298, -13.55], [1.578, 0.906, -13.547], [6.245, 6.154, -12.786], [10.892, 3.478, -12.742], [4.019, 2.308, -12.788], [8.446, 2.322, -12.784], [8.474, 7.68, -12.741], [13.336, 7.696, -12.753], [6.224, 3.596, -12.302], [10.879, 6.281, -11.934], [10.874, 2.72, -10.354], [7.793, 8.054, -10.355], [13.952, 8.052, -10.355], [6.21, 0.016, -10.279], [9.306, 5.373, -10.282], [3.119, 5.37, -10.28], [7.712, 2.72, -10.119], [4.715, 2.722, -10.116], [6.211, 5.31, -10.121], [1.555, 0.896, -9.78], [10.871, 6.277, -9.711], [3.12, 3.591, -9.672], [9.307, 3.592, -9.676], [4.669, 0.905, -9.673], [7.755, 0.903, -9.676], [7.761, 6.26, -9.678], [4.662, 6.259, -9.677], [6.214, 3.582, -9.474], [1.553, 0.896, -7.82], [3.099, 3.586, -7.741], [9.326, 3.586, -7.743], [10.871, 6.276, -7.746], [7.769, 0.89, -7.743], [4.655, 0.891, -7.74], [7.767, 6.282, -7.744], [4.656, 6.282, -7.745], [6.213, 3.585, -7.6], [1.554, 2.678, -7.199], [0.01, 0.004, -7.2], [3.097, 0.004, -7.2], [10.871, 8.065, -7.187], [9.321, 5.381, -7.188], [12.42, 5.382, -7.187], [7.786, 2.678, -7.154], [4.64, 2.678, -7.153], [6.212, 5.4, -7.154], [0.007, 0.003, -5.276], [10.871, 2.683, -5.275], [12.423, 5.38, -5.263], [7.759, 8.072, -5.276], [4.647, 2.682, -5.244], [6.212, 5.394, -5.245], [10.872, 8.067, -5.263], [7.779, 2.682, -5.245], [9.32, 5.38, -5.264], [7.767, 0.889, -4.69], [9.325, 3.587, -4.69], [10.871, 6.275, -4.692], [1.553, 0.896, -4.691], [3.099, 3.587, -4.69], [4.654, 6.28, -4.69], [4.657, 0.889, -4.69], [6.212, 3.585, -4.699], [7.77, 6.28, -4.69], [7.765, 0.897, -2.781], [9.318, 3.586, -2.781], [10.871, 6.276, -2.781], [1.553, 0.897, -2.781], [3.106, 3.586, -2.781], [4.659, 6.276, -2.781], [4.659, 0.897, -2.781], [6.212, 3.586, -2.781], [7.765, 6.276, -2.781], [0.0, 0.0, -2.193], [10.871, 2.69, -2.193], [12.424, 5.38, -2.193], [7.765, 8.069, -2.193], [4.659, 2.69, -2.193], [6.212, 5.38, -2.193], [10.871, 8.069, -2.193], [7.765, 2.69, -2.193], [9.318, 5.38, -2.193], [0.0, 0.0, -0.294], [10.871, 2.69, -0.294], [12.424, 5.38, -0.294], [7.765, 8.069, -0.294], [4.659, 2.69, -0.294], [6.212, 5.38, -0.294], [10.871, 8.069, -0.294], [7.765, 2.69, -0.294], [9.318, 5.38, -0.294], [7.765, 0.897, 0.294], [9.318, 3.586, 0.294], [10.871, 6.276, 0.294], [1.553, 0.897, 0.294], [3.106, 3.586, 0.294], [4.659, 6.276, 0.294], [4.659, 0.897, 0.294], [6.212, 3.586, 0.294], [7.765, 6.276, 0.294], [7.765, 0.897, 2.193], [9.318, 3.586, 2.193], [10.871, 6.276, 2.193], [1.553, 0.897, 2.193], [3.106, 3.586, 2.193], [4.659, 6.276, 2.193], [4.659, 0.897, 2.193], [6.212, 3.586, 2.193], [7.765, 6.276, 2.193], [0.0, 0.0, 2.781], [10.871, 2.69, 2.781], [12.424, 5.38, 2.781], [7.765, 8.069, 2.781], [4.659, 2.69, 2.781], [6.212, 5.38, 2.781], [10.871, 8.069, 2.781], [7.765, 2.69, 2.781], [9.318, 5.38, 2.781], [0.001, 0.002, 4.686], [10.87, 2.689, 4.686], [12.423, 5.38, 4.679], [7.765, 8.07, 4.675], [4.66, 2.688, 4.679], [6.214, 5.38, 4.679], [10.873, 8.07, 4.675], [7.768, 2.689, 4.686], [9.319, 5.378, 4.675], [7.76, 0.894, 5.286], [9.318, 3.591, 5.286], [10.865, 6.279, 5.271], [1.558, 0.894, 5.286], [3.107, 3.586, 5.265], [4.66, 6.275, 5.265], [4.659, 0.889, 5.272], [6.211, 3.586, 5.264], [7.771, 6.28, 5.272], [6.21, 3.588, 7.157], [4.66, 6.275, 7.158], [3.108, 3.587, 7.158], [4.659, 0.881, 7.164], [7.779, 6.284, 7.163], [10.858, 6.285, 7.163], [1.56, 0.893, 7.19], [7.757, 0.892, 7.192], [9.318, 3.596, 7.192], [4.66, 2.668, 7.732], [6.231, 5.39, 7.731], [12.406, 5.39, 7.73], [4.66, 8.058, 7.757], [1.563, 2.695, 7.757], [7.754, 2.696, 7.756], [7.78, 8.061, 7.809], [10.855, 8.06, 7.81], [9.319, 5.398, 7.809], [4.66, 2.659, 9.615], [6.24, 5.394, 9.614], [12.401, 5.393, 9.61], [4.661, 8.011, 9.646], [1.606, 2.718, 9.646], [7.714, 2.72, 9.643], [7.787, 8.057, 9.721], [10.85, 8.054, 9.723], [9.322, 5.406, 9.721], [1.551, 0.897, 10.173], [7.766, 0.898, 10.162], [9.318, 3.584, 10.161], [4.661, 6.21, 10.209], [3.164, 3.618, 10.209], [6.155, 3.62, 10.216], [4.658, 0.911, 10.366], [7.753, 6.27, 10.364], [10.889, 6.265, 10.365], [4.661, 4.487, 11.794], [1.45, 0.952, 12.303], [7.848, 0.959, 12.286], [9.315, 3.483, 12.284], [4.635, 1.076, 12.66], [7.609, 6.198, 12.658], [11.089, 6.155, 12.658], [2.614, 0.264, 14.271], [4.554, 4.524, 14.221], [6.634, 0.27, 14.207], [9.307, 4.871, 14.209], [6.867, 3.192, 14.58], [2.344, 3.134, 14.692], [4.682, 7.139, 14.688], [9.324, 7.164, 15.342], [9.441, 1.714, 15.59], [11.67, 5.825, 15.32], [4.656, 1.79, 15.371], [7.0, 5.805, 15.376], [7.166, 0.583, 16.615], [9.247, 4.246, 16.614], [2.243, 0.498, 16.75], [4.648, 4.482, 16.651], [9.33, 1.776, 18.234], [11.578, 5.845, 17.983], [4.709, 1.79, 18.07], [7.0, 5.784, 18.077], [6.974, 0.424, 19.141], [9.324, 4.485, 19.141], [2.307, 0.445, 19.366], [4.683, 4.455, 19.162], [7.002, 3.126, 19.959], [9.283, 7.187, 19.911], [2.362, 3.116, 19.916], [4.676, 7.143, 19.91], [9.366, 1.77, 20.776], [11.645, 5.824, 20.538], [4.698, 1.79, 20.649], [7.005, 5.807, 20.656]]}, "structure_relaxed_in_r2scan": {"lattice_angstrom": [[9.318, 0.0, 0.0], [4.659, 8.069, 0.0], [-3.898, -3.142, 36.933]], "species": ["In", "In", "In", "In", "In", "In", "In", "In", "In", "Ni", "In", "In", "Ni", "Ni", "Ni", "Ni", "Al", "Al", "Al", "Al", "Al", "Al", "Al", "Al", "Al", "N", "N", "N", "N", "N", "N", "N", "N", "N", "Al", "Al", "Al", "Al", "Al", "Al", "Al", "Al", "Al", "N", "N", "N", "N", "N", "N", "N", "N", "N", "Al", "Al", "Al", "Al", "Al", "Al", "Al", "Al", "Al", "N", "N", "N", "N", "N", "N", "N", "N", "N", "Al", "Al", "Al", "Al", "Al", "Al", "Al", "Al", "Al", "N", "N", "N", "N", "N", "N", "N", "N", "N", "Al", "Al", "Al", "Al", "Al", "Al", "Al", "Al", "Al", "N", "N", "N", "N", "N", "N", "N", "N", "N", "Al", "Al", "Al", "Al", "Al", "Al", "Al", "Al", "Al", "N", "N", "N", "N", "N", "N", "N", "N", "N", "Al", "Al", "Al", "Al", "Al", "Al", "Al", "Al", "Al", "N", "N", "N", "N", "N", "N", "N", "N", "N", "Al", "Al", "Al", "Al", "Al", "Al", "Al", "Al", "Al", "N", "N", "N", "N", "N", "N", "N", "N", "N", "Al", "Al", "Al", "Al", "Al", "Al", "Al", "Al", "Al", "N", "N", "N", "N", "N", "N", "N", "N", "N", "In", "In", "In", "In", "In", "In", "In", "Ni", "Ni", "Ni", "Ni", "In", "In", "In", "In", "Ni", "Ni", "Ni", "Ni", "In", "In", "In", "In", "In", "In", "In", "In", "Ni", "Ni", "Ni", "Ni", "In", "In", "In", "In", "Ni", "Ni", "Ni", "Ni"], "cartesian_positions_angstrom": [[10.927, 3.525, -15.35], [13.285, 7.633, -15.356], [8.542, 7.654, -15.329], [6.254, 3.6, -15.012], [3.392, 5.221, -13.49], [9.067, 5.216, -13.536], [6.236, 0.298, -13.538], [1.563, 0.892, -13.573], [6.24, 6.15, -12.78], [10.881, 3.479, -12.759], [4.004, 2.296, -12.788], [8.439, 2.316, -12.78], [8.479, 7.666, -12.748], [13.315, 7.681, -12.766], [6.204, 3.585, -12.382], [10.869, 6.28, -11.928], [10.871, 2.732, -10.384], [7.805, 8.047, -10.384], [13.943, 8.051, -10.382], [6.208, 0.018, -10.295], [9.302, 5.373, -10.292], [3.121, 5.37, -10.292], [7.696, 2.73, -10.159], [4.732, 2.732, -10.158], [6.211, 5.3, -10.154], [1.555, 0.897, -9.791], [10.872, 6.276, -9.698], [3.123, 3.591, -9.674], [9.302, 3.592, -9.672], [4.672, 0.911, -9.671], [7.751, 0.907, -9.674], [7.761, 6.26, -9.669], [4.662, 6.261, -9.673], [6.214, 3.588, -9.451], [1.554, 0.897, -7.85], [3.102, 3.585, -7.763], [9.322, 3.586, -7.763], [10.871, 6.277, -7.768], [7.767, 0.894, -7.764], [4.656, 0.895, -7.762], [7.766, 6.281, -7.761], [4.658, 6.281, -7.762], [6.213, 3.587, -7.608], [1.554, 2.679, -7.198], [0.01, 0.006, -7.198], [3.097, 0.006, -7.197], [10.871, 8.065, -7.18], [9.322, 5.382, -7.18], [12.42, 5.382, -7.18], [7.786, 2.678, -7.14], [4.638, 2.679, -7.14], [6.212, 5.404, -7.14], [0.006, 0.004, -5.286], [10.871, 2.683, -5.286], [12.422, 5.381, -5.271], [7.759, 8.073, -5.285], [4.645, 2.682, -5.249], [6.212, 5.396, -5.249], [10.871, 8.068, -5.271], [7.779, 2.682, -5.249], [9.32, 5.381, -5.271], [7.767, 0.889, -4.683], [9.326, 3.588, -4.683], [10.871, 6.276, -4.686], [1.553, 0.897, -4.686], [3.098, 3.588, -4.683], [4.654, 6.282, -4.683], [4.657, 0.89, -4.683], [6.212, 3.587, -4.69], [7.77, 6.282, -4.683], [7.765, 0.897, -2.781], [9.318, 3.586, -2.781], [10.871, 6.276, -2.781], [1.553, 0.897, -2.781], [3.106, 3.586, -2.781], [4.659, 6.276, -2.781], [4.659, 0.897, -2.781], [6.212, 3.586, -2.781], [7.765, 6.276, -2.781], [0.0, 0.0, -2.193], [10.871, 2.69, -2.193], [12.424, 5.38, -2.193], [7.765, 8.069, -2.193], [4.659, 2.69, -2.193], [6.212, 5.38, -2.193], [10.871, 8.069, -2.193], [7.765, 2.69, -2.193], [9.318, 5.38, -2.193], [0.0, 0.0, -0.294], [10.871, 2.69, -0.294], [12.424, 5.38, -0.294], [7.765, 8.069, -0.294], [4.659, 2.69, -0.294], [6.212, 5.38, -0.294], [10.871, 8.069, -0.294], [7.765, 2.69, -0.294], [9.318, 5.38, -0.294], [7.765, 0.897, 0.294], [9.318, 3.586, 0.294], [10.871, 6.276, 0.294], [1.553, 0.897, 0.294], [3.106, 3.586, 0.294], [4.659, 6.276, 0.294], [4.659, 0.897, 0.294], [6.212, 3.586, 0.294], [7.765, 6.276, 0.294], [7.765, 0.897, 2.193], [9.318, 3.586, 2.193], [10.871, 6.276, 2.193], [1.553, 0.897, 2.193], [3.106, 3.586, 2.193], [4.659, 6.276, 2.193], [4.659, 0.897, 2.193], [6.212, 3.586, 2.193], [7.765, 6.276, 2.193], [0.0, 0.0, 2.781], [10.871, 2.69, 2.781], [12.424, 5.38, 2.781], [7.765, 8.069, 2.781], [4.659, 2.69, 2.781], [6.212, 5.38, 2.781], [10.871, 8.069, 2.781], [7.765, 2.69, 2.781], [9.318, 5.38, 2.781], [-0.001, 0.002, 4.69], [10.868, 2.69, 4.69], [12.422, 5.381, 4.684], [7.763, 8.07, 4.679], [4.658, 2.689, 4.683], [6.212, 5.381, 4.683], [10.87, 8.07, 4.679], [7.765, 2.69, 4.691], [9.317, 5.38, 4.679], [7.759, 0.894, 5.279], [9.317, 3.593, 5.279], [10.864, 6.28, 5.265], [1.557, 0.894, 5.279], [3.106, 3.587, 5.26], [4.658, 6.276, 5.26], [4.657, 0.891, 5.265], [6.209, 3.588, 5.259], [7.769, 6.28, 5.265], [6.208, 3.588, 7.16], [4.658, 6.277, 7.162], [3.106, 3.587, 7.16], [4.656, 0.882, 7.164], [7.776, 6.286, 7.164], [10.855, 6.286, 7.164], [1.558, 0.893, 7.192], [7.754, 0.893, 7.193], [9.316, 3.596, 7.193], [4.657, 2.67, 7.72], [6.229, 5.391, 7.721], [12.405, 5.39, 7.716], [4.657, 8.061, 7.745], [1.56, 2.695, 7.743], [7.753, 2.696, 7.74], [7.776, 8.062, 7.799], [10.852, 8.062, 7.796], [9.315, 5.399, 7.794], [4.656, 2.661, 9.614], [6.236, 5.396, 9.615], [12.399, 5.394, 9.608], [4.653, 8.017, 9.646], [1.598, 2.718, 9.642], [7.714, 2.717, 9.638], [7.781, 8.059, 9.727], [10.845, 8.059, 9.723], [9.315, 5.406, 9.72], [1.547, 0.9, 10.158], [7.76, 0.899, 10.146], [9.315, 3.586, 10.137], [4.657, 6.218, 10.195], [3.156, 3.617, 10.194], [6.158, 3.618, 10.196], [4.652, 0.914, 10.353], [7.749, 6.271, 10.354], [10.885, 6.267, 10.339], [4.658, 4.48, 11.796], [1.433, 0.953, 12.294], [7.856, 0.972, 12.286], [9.292, 3.465, 12.269], [4.627, 1.112, 12.664], [7.574, 6.179, 12.67], [11.081, 6.158, 12.621], [2.621, 0.276, 14.247], [4.588, 4.507, 14.206], [6.598, 0.216, 14.155], [9.363, 4.906, 14.147], [6.885, 3.158, 14.577], [2.374, 3.141, 14.632], [4.703, 7.115, 14.65], [9.305, 7.153, 15.344], [9.493, 1.675, 15.598], [11.672, 5.817, 15.28], [4.642, 1.775, 15.354], [7.007, 5.776, 15.345], [7.195, 0.537, 16.555], [9.31, 4.232, 16.546], [2.286, 0.518, 16.74], [4.672, 4.485, 16.619], [9.335, 1.781, 18.224], [11.614, 5.832, 17.994], [4.762, 1.794, 18.064], [7.034, 5.771, 18.042], [7.006, 0.389, 19.085], [9.378, 4.521, 19.073], [2.341, 0.454, 19.361], [4.675, 4.486, 19.12], [7.016, 3.126, 19.912], [9.292, 7.185, 19.873], [2.377, 3.111, 19.89], [4.713, 7.141, 19.88], [9.34, 1.746, 20.752], [11.625, 5.817, 20.574], [4.69, 1.769, 20.641], [7.007, 5.768, 20.617]]}}], "notes_on_the_results": {"notes": ["the search could add or remove atoms at the chemical potentials given, as if from a reservoir, and the interface energy includes what that gained; had the two crystals been their only source, with pure elements left over, the same cells would give 2.22 J/m², or less if those elements reacted in turn"]}, "run_times": ["structure search with the learned potential PET-MAD, 4 runs (141 to 217 atoms): 493 to 1,140 s each on 16 vCPUs (AMD EPYC, Intel Xeon).", "r²SCAN relaxation in our DFT code, 3 runs (141 to 217 atoms): 174 to 531 s each on 16 vCPUs (AMD EPYC, Intel Xeon).", "r²SCAN single point in our DFT code (141 atoms): 831 s on 16 vCPUs (Intel Xeon).", "r²SCAN single point in our DFT code, 2 runs (202 to 217 atoms): 158 to 208 s each on 16 vCPUs (AMD EPYC)."]}